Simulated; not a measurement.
{"formula": "NbAl", "space_group": "Cmmm", "property": "Bader charges", "method": {"name": "r²SCAN, with Bader's analysis of the density", "program": "our DFT code", "known_error": "In our tests on over 100 crystals, our DFT code's and VASP's mean charges of an element differed by 0.01 e in the median, and by about 0.3 e at most, in perchlorates, where our DFT code's match a calculation with all the electrons."}, "notes": ["A Bader charge is not an oxidation state: in a salt it's usually smaller, and in an alloy it also counts how the atoms share the space.", "Our own script averages the atoms' charges, and gives any maximum of the density on a bond between two like atoms of a non-metal or metalloid to those atoms.", "Electrons between the atoms, as in an electride, count as an atom's unless the density has a maximum there."], "structure": {"cell": {"a": 3.738, "b": 4.216, "c": 4.234}, "sites": [["Nb", "2a", 0, 0, 0], ["Al", "2c", 0.5, 0, 0.5]], "relaxed_in": "r²SCAN", "starting_structure": "a calculated one, made by putting other elements into a structure from the Materials Project or the Crystallography Open Database and relaxing it with the learned potential PET-OMat"}, "values": {"mean_charges_e": {"Nb": 0.06, "Al": -0.06}, "mean_basin_volumes_Å3": {"Nb": 18.2, "Al": 15.2}}, "ground_state": {"method": "r²SCAN", "program": "our DFT code", "energy_above_hull_meV_per_atom": 49, "magnetic_order": "none"}, "run_times": {"this_property": ["Our DFT code, r²SCAN single point with Bader charges (2 atoms, 6,400 k-points): 16 s on 4 vCPUs (Intel Xeon)."]}}